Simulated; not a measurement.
{"formula": "MnWO4", "space_group": "P2/c", "property": "the gap in a hybrid made for molecules, with unscreened exchange at long range", "method": {"name": "a long-range corrected hybrid, starting from the crystal as relaxed in r²SCAN+U (U = 1.7 eV on Mn and 3 eV on W)", "program": "dft", "settings": {"hybrid": "LC-wPBE"}, "run_in": "LC-ωPBE", "as_run": ["The DFT code calculated the crystal as relaxed in r²SCAN+U, with no atom moved and in its magnetic order, in LC-ωPBE, which has no exact exchange at short range and 100% at long range, on PBE."], "in_general": "CAM-B3LYP (Yanai et al., 2004) and LC-ωPBE (Vydrov and Scuseria, 2006) lack a crystal's screening. Spin–orbit coupling and zero-point motion are left out. Allowing for those, in our tests CAM-B3LYP's gaps were 1 to 3 eV too wide in semiconductors and main-group oxides, and LC-ωPBE's 4 to 5, reaching 5 and 7 with partly filled d shells. CAM-B3LYP was within about 1 eV in alkali halides and alkaline-earth fluorides. The DFT code gives the levels and the moments. Our own scripts find the band edges, taking levels between the k-mesh's points from a like hybrid of shorter range."}, "notes": ["The DFT code calculated the crystal as relaxed in r²SCAN+U, with no atom moved and in its magnetic order, in LC-ωPBE, which has no exact exchange at short range and 100% at long range, on PBE."], "values": {"band_gap_by_LC-ωPBE_in_eV": 8.61}, "structure": {"cell": {"a": 4.824, "b": 5.771, "c": 5, "beta": 91.1}, "sites": [["Mn", "2e", 0, 0.1816, 0.25], ["W", "2f", 0.5, 0.6799, 0.25], ["O", "4g", 0.2483, 0.1263, 0.6048], ["O", "4g", 0.2898, 0.3969, 0.0578]], "relaxed_in": "r²SCAN+U (U = 1.7 eV on Mn and 3 eV on W)", "starting_structure": "a measured one from the Crystallography Open Database"}, "notes_on_the_results": {"notes": ["Band gap (LC-ωPBE): 8.61 eV, indirect. The least direct gap is 8.74 eV. That is in the zone of the magnetic cell, which is twice as large as the crystal's primitive cell and folds its bands. r²SCAN+U's own gap is 2.58 eV, and its least direct gap is 2.68 eV.", "Moments in LC-ωPBE: Mn 4.21 (4.18 before) μB, with a net moment of 0.00 μB per formula unit."]}, "run_times": {"this_calculation": ["LC-ωPBE single point (24 atoms, 24 k-points, spin-polarised): 2.6 min on 16 vCPUs (Intel Xeon).", "The DFT code, double-range-separated hybrid single point with band energies (24 atoms, 24 k-points, bands at 8 k-points, spin-polarised): 9.3 min on 16 vCPUs (Intel Xeon).", "Together these used 3.2 vCPU-hours."]}}